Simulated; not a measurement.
{"formula": "Cs3Sb2Cl9", "space_group": "P-3m1", "property": "an insulator's quasiparticle gap, as photoemission measures it", "method": {"name": "G₀W₀, starting from the crystal as relaxed in r²SCAN+rVV10", "program": "dft", "settings": {"start": "PBE"}, "as_run": ["G₀W₀ from PBE, by the DFT code, on the structure that r²SCAN+rVV10 relaxed in the DFT code, with the screening's full dependence on frequency and without spin–orbit coupling or phonons."], "by_quantity": ["band gap, least direct gap: G₀W₀ from PBE"], "in_general": "One step of many-body perturbation theory corrects a starting functional's band edges for screened exchange and correlation. Excitons, phonons and spin–orbit coupling, which usually lower absorption edges, are left out. Started from r²SCAN it averaged 0.1 eV above 24 simple solids' measured gaps, and started from HSE06 0.3, scattering by 0.2. From r²SCAN, shallow filled d levels left gaps too narrow, by 1.4 eV in CuCl and 0.5 in ZnO, probably partly because our basis is incomplete. The DFT code calculates the quasiparticle levels. Our own scripts extrapolate them in plane waves and k-points, interpolate the corrections onto the crystal's denser bands, and for heavy atoms may estimate spin–orbit coupling from its effect in r²SCAN.", "caveats": ["One step of GW depends on its start. From PBE it usually leaves gaps too narrow, most with shallow filled d levels, or where it more than doubles PBE's gap."]}, "notes": ["G₀W₀ from PBE, by the DFT code, on the structure that r²SCAN+rVV10 relaxed in the DFT code, with the screening's full dependence on frequency and without spin–orbit coupling or phonons."], "caution": "Some of these results are doubtful; see the notes after them.", "structure": {"cell": {"a": 7.497, "c": 9.232}, "sites": [["Cs", "1a", 0, 0, 0], ["Cs", "2d", "1/3", "2/3", 0.3311], ["Sb", "2d", "1/3", "2/3", 0.8094], ["Cl", "3e", 0.5, 0, 0], ["Cl", "6i", 0.1714, 0.8286, 0.6611]], "relaxed_in": "r²SCAN+rVV10", "starting_structure": "a measured one from the Crystallography Open Database"}, "values": {"band_gap_by_G₀W₀_from_PBE_in_eV": 3.72, "least_direct_gap_by_G₀W₀_from_PBE_in_eV": 3.82, "excess_of_the_least_direct_gap_over_the_band_gap_by_G₀W₀_from_PBE_in_eV": 0.09}, "notes_on_the_results": {"notes": ["Band gap by G₀W₀: 3.72 eV, indirect, from Γ to a point near k = (0, 0.17, 0.42). The least direct gap is 3.82 eV, at Γ. Here k is in the reciprocal axes of the conventional cell.", "In PBE, G₀W₀'s two edge states lie 2.25 eV apart. With bare exact exchange in place of PBE's exchange and correlation they would lie 7.7 eV apart, so screening takes back 4.0 eV. The quasiparticles' weights Z are 0.77 at the top and 0.79 at the bottom.", "Convergence: 18 k-points, with the screening and the empty bands cut off at 100 eV, give an unconverged 3.49 eV. Extrapolating the mesh, from 8 and 18 points, changes that by −0.03 eV. Extrapolating the basis, by runs with harder PAW files and cutoffs of up to 260 eV on a coarser mesh, and by a remainder that is fitted to higher cutoffs in small cells, changes it by +0.27 eV. An edge lies between the mesh's points, where the correction is interpolated. The numerical error is about ±0.07 eV, mostly from the basis.", "Spin–orbit coupling narrows r²SCAN's gap by 0.26 eV."], "on_the_method": {"caveats": ["An edge lies between the mesh's points, where the correction is interpolated. The numerical error is about ±0.07 eV, mostly from the basis."], "uncertainty_of_the_calculation": {"band gap": "0.07 eV"}}}, "run_times": {"this_calculation": ["G₀W₀@PBE quasiparticle energies with their ground state, 3 runs (14 atoms): from 3.4 min (2×2×2 k-mesh, 1,080 bands, 100 eV screening cutoff) to 15 min (6 k-points, 1,164 bands, 105 eV screening cutoff) on 4 vCPUs (AMD EPYC), summing to 25 min.", "G₀W₀@PBE quasiparticle energies with their ground state, 2 runs (14 atoms): 9.4 min (18 k-points, 1,080 bands, 100 eV screening cutoff) and 32 min (6 k-points, 2,229 bands, 165 eV screening cutoff) on 16 vCPUs.", "G₀W₀@PBE quasiparticle energies with their ground state (14 atoms, 6 k-points, 4,344 bands, 260 eV screening cutoff): 46 min on 60 vCPUs (AMD EPYC).", "r²SCAN+rVV10 single point with band energies (14 atoms, 18 k-points, bands at 4 k-points): 7 s on 4 vCPUs (AMD EPYC).", "r²SCAN single point, 2 runs (14 atoms): 12 s (18 k-points) and 25 s (100 k-points) on 4 vCPUs (AMD EPYC).", "r²SCAN single point with band energies, 3 runs (14 atoms, 18 k-points): from 7 s (bands at 2 k-points) to 23 s (bands at 24 k-points) on 4 vCPUs (AMD EPYC), summing to 48 s.", "r²SCAN+SOC single point with band energies (14 atoms, 18 k-points, with a search for the band edges over many further k-points): 36 s on 16 vCPUs (Intel Xeon).", "Together these used 59 vCPU-hours."]}}